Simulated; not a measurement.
{"formula": "MgCrPuO6", "space_group": "P2_1/c", "property": "effective masses", "method": {"name": "r²SCAN without spin–orbit coupling or phonons, as the bare bands' conductivity masses, averaged over each edge's carriers at 300 K", "program": "The DFT code and BoltzTraP2 26.3.1"}, "notes": ["A carrier's mass is the harmonic mean over directions.", "The distance to the next band is the least at one k-point, among the states within 0.1 eV of the edge.", "The moments are held in their order, which a real crystal may have lost at 300 K. Another order, even of nearly the same energy, can halve or double a heavy mass.", "Values are capped at 50 mₑ. A heavier mass is only rough, and the interpolation's noise can make it far too light.", "In reality an actinide's 5f bands are much changed by spin–orbit coupling and by correlation, which are left out, so the figures for any edge that is made of them are only a rough guide.", "The remaining notes are on the crystal's structure and ground state.", "A partly filled 5f shell has several states in r²SCAN, and a calculation can end in one that is up to 0.1 eV per atom above the lowest, with another gap and another ranking of the magnetic orders. An order of the 5f electrons can distort a crystal far more here than it really does: in our tests it strained a cubic one by 3.5%.", "r²SCAN puts the filled 5f levels of plutonium too high and the empty ones too low, so the real gap may be much wider than r²SCAN's, as it was by 1.5 to 2 eV in our tests of three dioxides.", "r²SCAN can choose the wrong magnetic order, or give one to a crystal that really has none."], "caution": "Some of these results are doubtful; see the notes after them.", "structure": {"cell": {"a": 4.957, "b": 9.1, "c": 9.523, "beta": 93.19}, "sites": [["Mg", "4e", 0.2478, 0.0866, 0.25], ["Cr", "4e", 0.252, 0.0527, 0.7505], ["Pu", "4e", 0.2514, 0.7498, 0.5006], ["O", "4e", 0.0206, 0.5916, 0.651], ["O", "4e", 0.0612, 0.2478, 0.121], ["O", "4e", 0.0766, 0.5704, 0.1367], ["O", "4e", 0.4274, 0.5703, 0.3635], ["O", "4e", 0.4356, 0.2486, 0.3773], ["O", "4e", 0.4777, 0.5926, 0.8495]], "relaxed_in": "r²SCAN", "starting_structure": "a calculated one from the Alexandria database"}, "values": {"electron_mass_mₑ": 12, "electron_masses_by_direction_mₑ": {"along [10−1]": 6.8, "at 27° from the normal to the bc plane": 18, "along b": 25}, "electron_density_of_states_mass_mₑ": 7.7, "effective_density_of_conduction_states_at_300_K_per_cm3": 5.4e+20, "distance_to_the_next_conduction_band_of_its_spin_eV": 0.0, "hole_mass_mₑ": 22, "hole_masses_by_direction_mₑ": {"along c": 8.5, "along b": "over 50", "normal to the bc plane": "over 50"}, "hole_density_of_states_mass_mₑ": 13, "effective_density_of_valence_states_at_300_K_per_cm3": 1.2e+21, "distance_to_the_next_valence_band_of_its_spin_eV": 0.0}, "ground_state": {"method": "r²SCAN", "program": "dft", "energy_above_hull_meV_per_atom": 191, "magnetic_order": "antiferromagnetic", "kind_of_order_is_decided_in_this_method": false}, "notes_on_the_results": {"notes": ["Holes: 8.51 mₑ along c, 59 along b and 560 normal to the bc plane, with a harmonic mean of 22.0. Their density-of-states mass, with all bands and valleys, is 13.5 mₑ. At the edge's own wavevector, the next band of its spin lies 0.05 eV lower. Among the states within 0.1 eV of the edge, that vertical distance falls to zero.", "The gap of these bands, 0.72 eV, is well under HSE06's, 2.51, so their edges may be other states than the real ones, or have other shapes.", "The magnetic cell is twice as large as the crystal's primitive cell. That folds the bands, so the next band can be the same one, brought from another wavevector.", "The remaining notes are on the crystal's structure and ground state.", "The crystal's structure is within 0.1 Å of space group C2/c.", "The crystal's relaxation began in space group P-31c with 18 atoms in the primitive cell, and didn't keep that symmetry.", "The ground state's moments on plutonium are the spins alone, without the orbital moments that spin–orbit coupling brings. The real moments on plutonium, and their order, may be quite different, or they may vanish.", "The magnetic order is undecided, since the states that were compared may fill their orbitals differently.", "Against the structure on which the magnetic orders were first compared, the lowest one's relaxation strains the crystal by up to 4.7% and shifts atoms by up to 0.27 Å.", "The ground state's band edges weren't searched for again with spin–orbit coupling, so its gap with that may be too wide."], "on_the_method": {"known_error": "We have no test on magnets or on bands as narrow as its electrons' and holes', whose masses depend strongly on the functional, and whose real carriers often hop as small polarons."}}, "run_times": {"this_property": ["r²SCAN single point with band energies, 8 runs (72 atoms, 54 k-points, spin-polarised): from 8.4 min (bands at 8 k-points) to 29 min (bands at 160 k-points) on 16 vCPUs (Intel Xeon), summing to 2.4 h.", "BoltzTraP2, band interpolation and Boltzmann transport (72 atoms, 34 bands, 141 irreducible k-points): 8 s on 4 vCPUs (AMD EPYC).", "Together these used 39 vCPU-hours."]}}